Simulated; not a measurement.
{"formula": "Hf4AlC2", "space_group": "Cmcm", "property": "optical response and colour of a metal", "method": {"name": "r²SCAN", "program": "dft", "known_error": "In our tests on 21 metals, its reflectance near 633 nm missed the measured one by 4 percentage points in the median, but by 19 to 28 in copper, TiN and AuAl₂, and in an earlier test by 38 in VN."}, "notes": ["The spectrum is that of independent particles, without local fields or spin–orbit coupling. The free electrons' damping isn't calculated, but taken as 0.1 eV. The transitions between bands are smeared by 0.1 eV, and their lifetimes, which would smooth peaks and dips, are left out.", "A reflectance is a flat surface's at normal incidence, and the colour is that of its mirror reflection in daylight. They and ε are means over polarisations. The film is free-standing and has that mean ε, and the sunlight is AM1.5G. The sphere is far smaller than the wavelength, and a value for a range is a mean over photon energy.", "The lowest plasmon is taken as the first energy at which ε₁ rises through zero with an ε₂ under 2, or under 5 if that zero is sharp. The strongest peak of energy loss can lie far higher. Over 8 eV ε₁ often grazes zero, so the plasmon can be many eV wide, and another zero could have counted. Its energy hasn't been tested against measurement."], "values": {"unscreened_plasma_energy_of_free_electrons_eV": 3.6, "least_unscreened_plasma_energy_over_polarisations_eV": 2.85, "polarisation_of_plasmon_and_onset": "along a", "lowest_plasmon_eV": 19.09, "interband_onset_eV": null, "reflectance_percent": {"450 nm": 43, "550 nm": 41, "633 nm": 44, "650 nm": 44}, "permittivity_at_633_nm": {"ε1": 4.0, "ε2": 14}, "interband_ε2": {"0.5 eV": 25, "0.75 eV": 27, "1 eV": 23, "1.25 eV": 17, "1.5 eV": 18, "2 eV": 14, "3 eV": 13, "5 eV": 8.2}, "colour_CIELAB": {"L*": 71, "a*": 2, "b*": -1, "C*": 3}, "sunlight_absorbed_by_an_opaque_piece_percent": 51, "daylight_through_a_10_nm_film_percent": 33, "width_of_hyperbolic_range_eV": 0.0, "absorption_of_a_small_sphere_in_water_um2_per_um3": {"400 to 700 nm": 14, "700 to 1350 nm": 6.8}, "mean_interband_ε2_from_800_to_2500_nm": 22}, "structure": {"cell": {"a": 3.369, "b": 11.249, "c": 11.782}, "sites": [["Hf", "4a", 0, 0, 0], ["Hf", "4c", 0, 0.4181, 0.25], ["Hf", "8f", 0, 0.2607, 0.6057], ["Al", "4c", 0, 0.1095, 0.25], ["C", "8f", 0, 0.3641, 0.0595]], "relaxed_in": "r²SCAN", "starting_structure": "a calculated one from the Alexandria database"}, "ground_state": {"method": "r²SCAN", "program": "dft", "energy_above_hull_meV_per_atom": 69, "magnetic_order": "none"}, "notes_on_the_results": {"notes": ["The free electrons' plasma energy is 3.60 eV (4.7 along a, 2.9 along b and 2.9 along c). The plasmon is given for light polarised along a, where the crystal conducts best. That polarisation's ε₁ first rises through zero at 1.28 eV, but with an ε₂ of 16 that is too damped to count as a plasmon. The lowest zero that is sharp, or has little loss, is the plasmon at 19.09 eV.", "For light polarised along a, the ε₂ of the transitions between bands is already over 1 at 0.3 eV, the lowest energy that is looked at, so no onset is given. A clear window, in which it stays under 1 just above the plasmon, is looked for only where the plasmon lies under 5 eV.", "At 633 nm, depending on the polarisation, it reflects 45% along a, 41% along b and 45% along c, a contrast of 3 points by the unrounded values.", "The absorption of a small sphere of it in water has no strong, clear peak between 0.5 and 5 eV, but rises to 50 μm² per μm³ by 5 eV. The sphere's plasmon needs ε₁ near −3.5 and a small ε₂.", "From 6.75 eV to 8 eV, the highest that is looked at, ε₁ is negative for one polarisation and positive for another, and that is the widest of several such stretches. But to count as hyperbolic it has to be larger in size than ε₂ in both, and no such range is 0.05 eV wide. Within that stretch it comes nearest at 7.32 eV, where ε is 1.0 + 6.5i along a, −0.79 + 5.9i along b and 1.0 + 7.9i along c."]}, "run_times": {"this_property": ["r²SCAN single point with independent-particle optics (14 atoms, 324 k-points, 226 bands, k·p interpolation between the k-points): 4.7 min on 4 vCPUs (AMD EPYC)."]}}